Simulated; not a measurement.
{"series": "Loss of NEtMe from As(NEtMe)Z2 as a radical, in the gas", "what_changes": "the ligand Z, which stays", "about": "These values are gathered from the members' own records, and the series may have further members that aren't given here. A pair of members is compared in the methods that have both. The methods disagree on it if two put it in opposite orders, each by more than any stated margin, and it's otherwise too close to tell if one is within that margin. Signs are counted likewise. A percentage is null where the mean size is within the margin. Agreement between methods doesn't show that they're right.", "quantities": [{"quantity": "the reaction's enthalpy at 298 K, in kJ/mol", "methods_and_checks": ["Single points, in Gaussian bases, on PBE0-D3(BJ) structures, with shared vibrational and spin–orbit terms. CCSD(T) is in a triple-zeta basis, with MP2's correction to quadruple zeta. A member may never have been made. The check that follows covers only the members that are marked as within it. On 36 measured main-group bond enthalpies (nearly all to H, halogens or alkyls, and none of them to Ga or In), ωB97M-V is off by a mean of 10 kJ/mol (3.1%), and passes the marks that were set beforehand."], "members": [{"member": "AsH2(NEtMe) (Z = H)", "ωB97M-V": 218.1, "PBE0-D3(BJ)": 212.2, "r²SCAN-D4": 196.9, "ωB97M(2)": 230.7, "CCSD(T)": 224.7}, {"member": "AsMe2(NEtMe) (Z = Me)", "ωB97M-V": 234.1, "PBE0-D3(BJ)": 224.8, "r²SCAN-D4": 209.8, "ωB97M(2)": 246.7, "CCSD(T)": 241.4}, {"member": "AsCl2(NEtMe) (Z = Cl)", "ωB97M-V": 246.0, "PBE0-D3(BJ)": 239.1, "r²SCAN-D4": 226.5, "ωB97M(2)": 260.6, "CCSD(T)": 254.9}], "agreement": {"margin": 4.0, "all methods": {"on_each_member's_sign": {"agree": 3, "disagree": 0}, "on_each_pair's_order": {"agree": 3, "disagree": 0}}, "PBE0-D3(BJ) against ωB97M-V": {"on_each_member's_sign": {"agree": 3, "disagree": 0}, "on_each_pair's_order": {"agree": 3, "disagree": 0}, "mean_difference": -7.37, "mean_absolute_difference_as_percent_of_the_mean_size": 3.2, "mean_absolute_difference_in_changes_between_members_as_percent_of_their_mean_size": 12.2}, "r²SCAN-D4 against ωB97M-V": {"on_each_member's_sign": {"agree": 3, "disagree": 0}, "on_each_pair's_order": {"agree": 3, "disagree": 0}, "mean_difference": -21.7, "mean_absolute_difference_as_percent_of_the_mean_size": 9.3, "mean_absolute_difference_in_changes_between_members_as_percent_of_their_mean_size": 17.2}, "ωB97M(2) against ωB97M-V": {"on_each_member's_sign": {"agree": 3, "disagree": 0}, "on_each_pair's_order": {"agree": 3, "disagree": 0}, "mean_difference": 13.3, "mean_absolute_difference_as_percent_of_the_mean_size": 5.7, "mean_absolute_difference_in_changes_between_members_as_percent_of_their_mean_size": 7.2}, "CCSD(T) against ωB97M-V": {"on_each_member's_sign": {"agree": 3, "disagree": 0}, "on_each_pair's_order": {"agree": 3, "disagree": 0}, "mean_difference": 7.6, "mean_absolute_difference_as_percent_of_the_mean_size": 3.3, "mean_absolute_difference_in_changes_between_members_as_percent_of_their_mean_size": 8.2}}}, {"quantity": "the length of the bond that breaks, in Å", "methods_and_checks": ["Relaxed in PBE0-D3(BJ), in the DFT code. On 33 measured gas-phase bond lengths, PBE0-D3(BJ) is off by a mean of 0.009 Å (0.5%), and passes the marks that were set beforehand."], "members": [{"member": "AsH2(NEtMe) (Z = H)", "PBE0-D3(BJ)": 1.846}, {"member": "AsMe2(NEtMe) (Z = Me)", "PBE0-D3(BJ)": 1.854}, {"member": "AsCl2(NEtMe) (Z = Cl)", "PBE0-D3(BJ)": 1.804}]}]}